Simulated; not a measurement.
{"formula": "NbOTe4Cl4", "space_group": "P-1", "property": "spin–orbit splittings at the band edges", "method": {"name": "r²SCAN with spin–orbit coupling", "program": "dft", "known_error": "In our tests on 11 semiconductors with no atom heavier than tellurium, r²SCAN's split-off energies were typically 5% under the measured ones (in Carrier and Wei, arXiv:cond-mat/0403409), while its gaps are usually too narrow, and its spin splittings have had only one test against measurement (Sakano et al., arXiv:1205.3005)."}, "notes": ["The bands, and so the gap, were made self-consistent with spin–orbit coupling, with no atom moved.", "The crystal has an inversion, which with time reversal keeps every level twofold, so no band's spins are split.", "Coordinates of k are in the reciprocal axes of the conventional cell."], "caution": "The crystal's structure or ground state is in some doubt; see the notes after the results.", "values": {"r²SCAN_gap_without_the_coupling_eV": 0.78, "r²SCAN_gap_with_the_coupling_eV": 0.77, "valence_top_at": "Γ", "conduction_bottom_at": "zone-boundary point k = (0, 0.5, 0.5)", "valence_spin_splitting_meV": 0, "valence_spin_splitting_coefficient_α_eV_Å": 0, "conduction_spin_splitting_meV": 0, "conduction_spin_splitting_coefficient_α_eV_Å": 0}, "structure": {"cell": {"a": 7.804, "b": 12.143, "c": 12.643, "alpha": 80.82, "beta": 82.1, "gamma": 79.49}, "sites": [["Nb", "2i", 0.0582, 0.2622, 0.2736], ["Nb", "2i", 0.4409, 0.7364, 0.7305], ["O", "2i", 0.1701, 0.727, 0.7287], ["O", "2i", 0.3356, 0.2522, 0.2711], ["Te", "2i", 0.0796, 0.7494, 0.0775], ["Te", "2i", 0.2156, 0.7686, 0.3869], ["Te", "2i", 0.2352, 0.3437, 0.8782], ["Te", "2i", 0.2294, 0.1517, 0.6453], ["Te", "2i", 0.252, 0.6233, 0.2396], ["Te", "2i", 0.2705, 0.3631, 0.6537], ["Te", "2i", 0.4315, 0.9286, 0.2789], ["Te", "2i", 0.4819, 0.142, 0.9191], ["Cl", "2i", 0.0397, 0.3754, 0.4129], ["Cl", "2i", 0.0812, 0.4238, 0.1363], ["Cl", "2i", 0.086, 0.0941, 0.3993], ["Cl", "2i", 0.1462, 0.1437, 0.1304], ["Cl", "2i", 0.3236, 0.878, 0.8464], ["Cl", "2i", 0.3896, 0.8854, 0.581], ["Cl", "2i", 0.433, 0.5947, 0.8824], ["Cl", "2i", 0.4914, 0.5984, 0.6088]], "relaxed_in": "r²SCAN+rVV10", "starting_structure": "a measured one from the Crystallography Open Database"}, "ground_state": {"method": "r²SCAN+rVV10", "program": "dft", "energy_above_hull_meV_per_atom": 4, "magnetic_order": "none"}, "notes_on_the_results": {"notes": ["Without the coupling, neither edge is a threefold level that lies clear of the other bands, so no split-off energy is given.", "The remaining notes are on the crystal's structure and ground state.", "At its size, the gap in r²SCAN+rVV10 is typically 20 to 40% too narrow, by our tests, and can be under half the real one."]}, "run_times": {"this_property": ["r²SCAN single point, 2 runs (40 atoms): 8 s (12 k-points) and 19 s (40 k-points) on 16 vCPUs (AMD EPYC).", "r²SCAN single point with band energies, 2 runs (40 atoms, 24 k-points): 56 s (bands at 16 k-points) and 82 s (bands at 84 k-points) on 16 vCPUs.", "r²SCAN+SOC single point with band energies (40 atoms, 18 k-points, with a search for the band edges over many further k-points): 2.3 min on 16 vCPUs (Intel Xeon).", "Together these used 81 vCPU-minutes."]}}